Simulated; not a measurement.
{"formula": "Ag2HgI4", "space_group": "P-42m", "property": "point defect", "of": {"defect": "Ag on Hg's site"}, "method": {"name": "HSE06 supercell at one k-point, with the atoms held where r²SCAN+rVV10 left them after a search in PBEsol, and corrected for its size", "program": "VASP 6.6.1, with our DFT code for the band gap and the permittivities, and pydefect 0.10.1 for the correction"}, "notes": ["Charges from +3 to −3 were calculated, in a supercell of 56 atoms whose images lie 12.7 Å apart. There, at one mean-value k-point, away from Γ, VASP relaxed 25 defect structures with PBEsol, and then, with r²SCAN+rVV10, the best at each charge that the defect held. A relaxation stops, often at its first step in the second functional, once it is predicted to gain under 4 meV more in the first or 8 meV in the second, and that gain is counted. One that runs out of steps may have up to 50 meV left. The size correction (after Kumagai and Oba) uses a static permittivity of 8.7 to 9.2 by axis.", "Where Ag has a partly filled d or f shell, its levels are less sure, since its structures and spins come from semilocal functionals, and a hybrid too can misplace such a shell.", "Only the nearest neighbours are listed, so longer bonds may be left out.", "The remaining notes are on the crystal's structure and ground state.", "r²SCAN+rVV10 puts Cu's and Ag's filled d levels too high, so such a compound's gap is typically 1 to 2 eV too narrow, and can close.", "With spin–orbit coupling a gap in r²SCAN+rVV10 is usually too narrow, so it needn't be nearer the real one than the gap without."], "caution": "Some of these results are doubtful; see the notes after them.", "structure": {"cell": {"a": 6.369, "c": 6.322}, "sites": [["Ag", "2e", 0.5, 0, 0], ["Hg", "1b", 0.5, 0.5, 0.5], ["I", "4n", 0.2319, 0.2319, 0.2668]], "relaxed_in": "r²SCAN+rVV10", "starting_structure": "a calculated one from the Materials Project"}, "values": {"host_band_gap_eV": 2.03, "stable_charges": [0, -1], "transition_levels": [{"charges": "0/-1", "above_valence_band_eV": null, "below_conduction_band_eV": null}]}, "ground_state": {"method": "r²SCAN+rVV10", "program": "our DFT code", "energy_above_hull_meV_per_atom": 9, "magnetic_order": "none"}, "notes_on_the_results": {"notes": ["VASP then ran HSE06 on five of the defect's structures and on the perfect cell, with the atoms held. Those are the states that were stable in r²SCAN or might become so, with any other spin that lay lowest in PBEsol but that neither of the two could hold, and the hybrid hasn't tested any other charge. The valence-band top is the perfect cell's highest level, moved by r²SCAN's step from its k-point to the true top, and the gap of 2.0 eV is HSE06's by our DFT code. These values leave out spin–orbit coupling, which narrows the ground state's gap by 0.22 eV.", "A carrier is widely spread in the hybrid. In so small a cell its exchange with itself and the size correction then make its level too deep, so that isn't settled. In our tests such acceptors came out 0.15 to 0.35 eV deeper than measured.", "As the Fermi level rises through the gap, the defect's charge goes from 0 to −1. (0/−1) isn't settled, and came out 0.31 eV above the valence-band top and 1.72 eV below the conduction-band bottom. No positive state was found to be stable in the gap (though the crossing (+1/0) lies only 0.01 eV inside the valence band).", "Counting from the valence-band top, the study from r²SCAN+rVV10's energies, in the same gap, has (0/−1) not settled.", "At a charge of −1, it has 4 I at 2.81 Å, where Hg had 4 I at 2.83 Å. At a charge of 0, with one unpaired electron and 45% of the atoms' spin on four I and one Ag, it has 4 I at 2.81 Å, where Hg had 4 I at 2.83 Å.", "At a charge of 0 a carrier has a wide orbital, which in so small a cell gains up to 0.06 eV too much by exchange with itself, so it may be bound that much less. At a charge of 0 the structure wasn't relaxed in the hybrid, and may spread the hole too far in so polar a crystal, so its level may be deeper.", "Another form of this crystal is 4 meV per atom lower, so this one may be unstable to a distortion that this supercell can't hold."], "on_the_method": {"known_error": "This sort of defect wasn't checked systematically, but donors' levels deeper than 0.1 eV were 0.3 eV from measured ones on average, and anion vacancies' 0.5 eV."}}, "run_times": {"this_property": ["Our DFT code, r²SCAN single point, 2 runs (7 atoms): 8 s (36 k-points) and 16 s (150 k-points) on 4 vCPUs (AMD EPYC).", "Our DFT code, r²SCAN single point with band energies, 2 runs (7 atoms, 36 k-points): 8 s (bands at 3 k-points) and 19 s (bands at 46 k-points) on 4 vCPUs (AMD EPYC).", "Our DFT code, HSE06 single point with band energies (7 atoms, 54 k-points, bands at 2 k-points): 78 s on 16 vCPUs (Intel Xeon).", "Our DFT code, r²SCAN single point with band energies (7 atoms, 5×5×5 k-mesh, bands at 4 k-points): 14 s on 4 vCPUs (Intel Xeon).", "Our DFT code, r²SCAN DFPT Γ-point phonons, permittivity and Born charges with their ground state (7 atoms, 5×5×5 k-mesh, further k-points of its own for the field's response): 60 s on 16 vCPUs (Intel Xeon).", "pydefect, finite-size charge corrections, 40 runs: 2 to 4 s each on 4 vCPUs, summing to 98 s.", "Its runs, timed or not, include those on the perfect crystal, and the semilocal search for the defect's structures."]}}